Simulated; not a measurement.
{"step": "SiBrI2* → SiBrI* + I*", "face": "TaSi₂(10-12)", "about": "Part of a network of reactions for the thermal atomic layer deposition of TaSi2 on itself. The slab was cut from the crystal at rev-vdW-DF2's lattice (a = 4.800, c = 6.586 Å), and is 7.6 Å thick, with its lowest 52% of atoms held and Si outermost. In rev-vdW-DF2 it had the lowest surface energy of 24 endings of 6 low-index faces that aren't polar, each in its smallest cell, at chemical potentials midway between those of the film's equilibria with its two neighbouring solids. In rev-vdW-DF2's tests of this slab with Cl, CO and an adatom, a finer k-mesh than the energies' moved an energy of adsorption by up to 0.009 eV (0.6%), a wider cell (where the site was the same) by 0.01 eV (0.7%), and more held layers by 0.06 eV (3.8%), where the percentages are of those energies' mean size.", "method": "Plane-wave PAW DFT in our DFT code. rev-vdW-DF2 made the structures and vibrations, from starts that learned potentials proposed, and r²SCAN+rVV10, optB88-vdW and RPBE are single points on those structures. optB88-vdW is close kin to rev-vdW-DF2, so their agreement shows little, and RPBE has no dispersion, so it binds large fragments too weakly. A star marks what is adsorbed. Each fragment is alone in its cell on a clean face, where a film that grows is crowded and rough. Energies are electronic, with no zero-point energy unless they say so. The slab is Ta27Si60, with its lowest 45 atoms held, in a cell of 1.53 nm² by 25 Å, with a dipole correction. Its k-mesh is 2×2 shifted for structures and 3×3 shifted for energies, which are extrapolated from a Gaussian smearing of 0.2 eV. Each energy had a search for lower electronic states. rev-vdW-DF2's also tested for a magnet, and the other methods have spin only where it found one. Wavenumbers are with the slab held still, so by the reduced mass the stretch of a bond to one of its atoms is too low, by up to about half where that atom is much the lighter. Reactants and products are each at their lowest found, and apart, from runs that aren't among those timed here. Atoms count as bonded within 1.22 times the sum of their covalent radii plus 0.1 Å, and hollows of different stacking aren't told apart.", "search": "The learned potential PET-MAD began 18 scans and 40 guesses with the bonds half made, and refined the lowest, which it also tried at 24 other places. Another learned potential climbed from 32 copies of the lowest tops. DFT tried 3 of the lowest paths, and a lower one may exist. Moves between sites and conformers are taken to be faster than the step. One calculator jumped between all these structures, which is the likely cause of any warning on its trajectory's energy.", "known_errors": ["Against 15 barriers of small molecules on Ru, Rh, Ir and NiAl, derived from measurements (three are those of functionals that match molecular beams, one of them RPBE), the mean absolute error was 0.41 eV (46% of the mean size) in rev-vdW-DF2, 0.50 (55%) in r²SCAN+rVV10, 0.35 (39%) in optB88-vdW and 0.16 (18%) in RPBE. On average rev-vdW-DF2 put the 7 from the gas 0.56 eV (77%) too low, the 5 splittings on the surface 0.29 eV (31%) too low and the 3 recombinations 0.28 eV (22%) too high. In rev-vdW-DF2, 29 differences between them of over 0.2 eV (0.87 on average) were 58% off, and 86% had the right sign. So rev-vdW-DF2 missed our pass mark (0.2 eV and 25%, with differences under 50% off and 85% right in sign). RPBE met it. Trends between faces are barely tested. No measured case had a halogen, a precursor or a large ligand, or was on Mo or a silicide.", "A random 162 steps were searched again on PET-MAD alone, about three times as hard and from another seed. In rev-vdW-DF2 its top was over 0.1 eV lower (about 14% of a typical barrier) in 24, and that much higher in 11. Only 10 of the lower ones were converged saddles that lead to the products, and those were at most 0.5 eV lower.", "As a test of the program alone, VASP made r²SCAN+rVV10 single points on the same structures for 1099 steps of smaller fragments without spin. Its barriers differed from our DFT code's by a mean 0.004 eV (0.6% of their mean size), and by at most 0.03."], "outcome": "The top is a saddle that was converged on DFT's forces, with a negative curvature along its mode. DFT relaxations from its two sides gave the structures before and after it. Those could stop at 0.05 eV/Å, so either may be a shelf and no true minimum.", "top_above_the_reactants_eV": {"rev-vdW-DF2": 0.08, "r²SCAN+rVV10": 0.07, "optB88-vdW": 0.08, "RPBE": 0.11, "range": "0.04 eV, of values near zero (0.01 eV without RPBE)"}, "reaction_energy_eV": {"rev-vdW-DF2": -0.43, "r²SCAN+rVV10": -0.53, "optB88-vdW": -0.37, "RPBE": -0.2, "range": "0.33 eV, 86% of their mean size (0.16 eV without RPBE)", "signs": "agree"}, "rates": {"about": "By transition-state theory, at kT/h over the highest in free energy of the top and the two sides, with no tunnelling, diffusion or count of equivalent paths. Where two fragments meet, a constant is per site, and is to be multiplied by both coverages. The adsorbate's atoms vibrate harmonically on a rigid slab, with imaginary modes and those under 50 cm⁻¹ raised to that, which understates the entropy of what is loosely bound.", "°C": [200, 300, 400], "forward": {"rev-vdW-DF2_zero_point_change_to_the_top_eV": -0.01, "rev-vdW-DF2_prefactor_over_the_top_at_300_°C_per_s": "2.9e+12", "log10_rate_constant_per_s": {"rev-vdW-DF2": [11.7, 11.8, 11.9], "r²SCAN+rVV10": [11.7, 11.9, 12.0], "optB88-vdW": [11.7, 11.8, 11.9], "RPBE": [11.4, 11.6, 11.7], "range": [0.3, 0.3, 0.3], "range_without_RPBE": [0.0, 0.1, 0.1]}}, "backward": {"rev-vdW-DF2_zero_point_change_to_the_top_eV": -0.01, "rev-vdW-DF2_prefactor_over_the_top_at_300_°C_per_s": "4.9e+12", "log10_rate_constant_per_s": {"rev-vdW-DF2": [7.3, 8.3, 8.9], "r²SCAN+rVV10": [6.3, 7.5, 8.3], "optB88-vdW": [8.0, 8.8, 9.4], "RPBE": [9.5, 10.0, 10.4], "range": [3.2, 2.5, 2.1], "range_without_RPBE": [1.7, 1.3, 1.1]}}}, "in_rev-vdW-DF2": {"apart": {"SiBrI2*": "Si to 1 Ta; I to 1 Si and 1 Ta", "SiBrI*": "Si to 1 Si and 1 Ta; I to 1 Ta", "I*": "I to 1 Si and 2 Ta"}, "along_the_path": {"before": {"eV_against_the_top_on_the_structures_mesh": -0.07, "parting_Si2–I3_Å": 2.73, "bonded": "Si to 1 Ta; I to 1 Si and 1 Ta"}, "top": {"eV_against_the_top_on_the_structures_mesh": 0.0, "parting_Si2–I3_Å": 3.26, "bonded": "Si to 1 Ta; I to 1 Si and 1 Ta"}, "after": {"eV_against_the_top_on_the_structures_mesh": -0.14, "parting_Si2–I3_Å": 4.22, "bonded": "Si to 1 Si and 1 Ta; I to 1 Si and 1 Ta"}}, "at_the_top": {"bonds_to_the_slab_Å": {"Si2–Ta(s)": [2.51], "I3–Si(s)": [2.84], "I3–Ta(s)": [3.04]}, "own_bonds_Å": {"Br1–Si2": 2.27, "Si2–I4": 2.5}, "bader_charge_e": -0.53, "bader_charges_e": {"Br1": -0.63, "Si2": 0.9, "I3": -0.37, "I4": -0.42}, "work_function_eV": {"clean": 4.94, "with_it": 4.99}, "d_band_centre_of_the_bonded_atoms_when_clean_eV": 0.62, "largest_move_of_a_slab_atom_Å": 0.18, "wavenumbers_cm-1": "50i 22 23 31 50 67 77 86 111 135 347 412", "structure_Å": "Br1 0.00 0.00 3.11; Si2 -1.54 -0.92 1.73; I3 -3.74 1.49 1.77; I4 -2.60 -2.67 3.18; Ta(s) -1.61 -0.85 -0.78; Ta(s) -3.02 2.06 -1.12; Si(s) -5.50 0.96 -0.39"}}, "notes_on_the_results": {"doubts": ["I* moves an atom of the slab by 1.39 Å, so it doesn't simply lie on the face as that was cut."]}, "run_times": ["a search for a fragment's poses with the learned potential PET-MAD (91 atoms): 535 s on 16 vCPUs (AMD EPYC).", "a search for a step's saddles with the learned potential PET-MAD (91 atoms): 1,293 s on 16 vCPUs (Intel Xeon).", "rev-vdW-DF2 search for a saddle and its ends in our DFT code, with the learned potential PET-MAD choosing the steps (91 atoms): 1,124 s on 16 vCPUs (Intel Xeon).", "rev-vdW-DF2 relaxation of a slab in our DFT code (87 atoms): 36 s on 16 vCPUs (AMD EPYC).", "rev-vdW-DF2 single point on a slab in our DFT code, with a search for lower electronic states, 3 runs (87 to 91 atoms): 24 to 328 s each on 16 vCPUs (AMD EPYC).", "r²SCAN+rVV10 single point on a slab in our DFT code, with a search for lower electronic states, 2 runs (87 to 91 atoms): 135 to 586 s each on 16 vCPUs (AMD EPYC, Intel Xeon).", "optB88-vdW single point on a slab in our DFT code, with a search for lower electronic states, 2 runs (87 to 91 atoms): 43 to 263 s each on 16 vCPUs (AMD EPYC, Intel Xeon).", "RPBE single point on a slab in our DFT code, with a search for lower electronic states, 2 runs (87 to 91 atoms): 48 to 111 s each on 16 vCPUs (AMD EPYC, Intel Xeon).", "searches for saddles and their ends with a learned potential, and not DFT (91 atoms): 23 s on one shared H100.", "rev-vdW-DF2 force constants of an adsorbate by finite differences in our DFT code (91 atoms): 393 s on 16 vCPUs (AMD EPYC)."]}